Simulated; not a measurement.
{"formula": "BaSb2B4O12", "space_group": "C2/c", "property": "orbital make-up of the electronic states", "method": {"name": "r²SCAN, with Löwdin's projections of the states", "program": "our DFT code", "known_error": "In our tests on 61 crystals, our DFT code and VASP agreed within 0.05 eV on a centre and 1 point on a share nine times in ten, but another choice of orbitals often changes a share by 10 to 60% of itself, and typically moves a centre by 0.1 eV, or by 0.3 for an early metal's d and 0.7 for a metal's p."}, "notes": ["Our DFT code projects the states on free atoms' orbitals, made orthogonal by Löwdin's method, and our own script averages over energy, so counts and shares are approximate.", "A shell's centre is the mean energy of the middle 80% of its filled states, over all its element's atoms, and its marks are the means around their 10% and 90% points. Its count includes its share of the bonds, so a formally empty shell has one too.", "What a shell has below the lowest energy that is counted, as in the 2s bands of N, O and F, is left out, so its count can be short.", "Energies are from the valence-band top, and states are counted down to −12 eV, or −17 for Ba 5p and Sb 5s. A shell may have gaps between its marks, so its centre is a mean and needn't be a level. Weight in a distant band can pull a mark far out, and the centre too.", "The shares of the highest filled and the lowest empty state are means over any states that are degenerate with them. Those within 0.3 eV can differ, since a flatter band nearby can outweigh that state.", "The rest of the states lies in shells that aren't named, such as most elements' outer s, or in no orbital, as between the atoms. Most metals' empty p shells aren't projected on, so their neighbours' counts and shares take in part of that weight.", "The empty d shell of Ba is projected on for the shares, and not for the counts.", "The d shell of Ba is wide enough to take in part of the neighbours' states, so its weight in the filled states can be too high.", "These states are calculated without spin–orbit coupling, which would split Ba 5p and Sb 5p.", "The remaining notes are on the crystal's structure and ground state.", "The gap in r²SCAN is typically 20 to 30% too narrow, by our tests."], "structure": {"cell": {"a": 6.982, "b": 11.857, "c": 11.108, "beta": 102.64}, "sites": [["Ba", "4e", 0, 0.5339, 0.25], ["Sb", "4c", 0.25, 0.25, 0], ["Sb", "4e", 0, 0.1924, 0.25], ["B", "8f", 0.1175, 0.0273, 0.8915], ["B", "8f", 0.1482, 0.1719, 0.6203], ["O", "8f", 0.0279, 0.2617, 0.5872], ["O", "8f", 0.0768, 0.0621, 0.6232], ["O", "8f", 0.1531, 0.3186, 0.3423], ["O", "8f", 0.1627, 0.0768, 0.3543], ["O", "8f", 0.1939, 0.1824, 0.1486], ["O", "8f", 0.2255, 0.4049, 0.0624]], "relaxed_in": "r²SCAN", "starting_structure": "a measured one from the Crystallography Open Database"}, "values": {"filled_shells": {"Ba 5p": {"electrons_per_atom": 6.0, "centre_eV": -10.0, "lower_mark_eV": -10.0, "upper_mark_eV": -9.3}, "Sb 5s": {"electrons_per_atom": 0.7, "centre_eV": -8.55, "lower_mark_eV": -9.7, "upper_mark_eV": -4.6}, "Sb 5p": {"electrons_per_atom": 1.1, "centre_eV": -5.15, "lower_mark_eV": -7.3, "upper_mark_eV": -2.2}, "B 2p": {"electrons_per_atom": 1.1, "centre_eV": -4.55, "lower_mark_eV": -7.4, "upper_mark_eV": -2.4}, "O 2p": {"electrons_per_atom": 5.0, "centre_eV": -2.63, "lower_mark_eV": -6.8, "upper_mark_eV": -0.5}}, "shares_within_0.3_eV_of_the_valence_band_top_percent": {"O 2p": 98, "the rest": 1}, "shares_within_0.3_eV_of_the_conduction_band_bottom_percent": {"Sb 5s": 39, "O 2p": 28, "B 2p": 2, "Sb 5p": 1, "the rest": 30}, "shares_of_the_highest_filled_state_percent": {"O 2p": 98, "the rest": 1}, "shares_of_the_lowest_empty_state_percent": {"Sb 5s": 37, "O 2p": 25, "B 2p": 1, "the rest": 36}}, "ground_state": {"method": "r²SCAN", "program": "our DFT code", "energy_above_hull_meV_per_atom": 0, "magnetic_order": "none"}, "notes_on_the_results": {"notes": ["The highest energy at which Ba 5p holds most of the states is −9.91 eV, with no empty range between that and the next filled states."]}, "run_times": {"this_property": ["Our DFT code, r²SCAN single point with density of states, 2 runs (38 atoms, 75 k-points, 500-point k-mesh for the density of states): 67 s to 2.4 min each on 16 vCPUs.", "Of these, the runs added for the analysis of the shells (methods run: r²SCAN) used 18 vCPU-minutes.", "Of these, the runs added for the analysis of the band edges (methods run: r²SCAN) used 39 vCPU-minutes.", "A calculation may also rest on runs that weren't added for it."]}}